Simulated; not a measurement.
{"formula": "C18H20Au2N8", "space_group": "P-1", "property": "orbital make-up of the electronic states", "method": {"name": "r²SCAN+rVV10, with Löwdin's projections of the states", "program": "our DFT code", "known_error": "In our tests on 61 crystals, our DFT code and VASP agreed within 0.05 eV on a centre and 1 point on a share nine times in ten, but another choice of orbitals often changes a share by 10 to 60% of itself, and typically moves a centre by 0.1 eV, or by 0.3 for an early metal's d and 0.7 for a metal's p."}, "notes": ["Our DFT code projects the states on free atoms' orbitals, made orthogonal by Löwdin's method, and our own script averages over energy, so counts and shares are approximate.", "A shell's centre is the mean energy of the middle 80% of its filled states, over all its element's atoms, and its marks are the means around their 10% and 90% points. Its count includes its share of the bonds, so a formally empty shell has one too.", "What a shell has below the lowest energy that is counted, as in the 2s bands of N, O and F, is left out, so its count can be short.", "Energies are from the valence-band top, and states are counted down to −12 eV. A shell may have gaps between its marks, so its centre is a mean and needn't be a level. Weight in a distant band can pull a mark far out, and the centre too.", "The shares of the highest filled and the lowest empty state are means over any states that are degenerate with them. Those within 0.3 eV can differ, since a flatter band nearby can outweigh that state.", "The rest of the states lies in shells that aren't named, such as most elements' outer s, or in no orbital, as between the atoms. Most metals' empty p shells aren't projected on, so their neighbours' counts and shares take in part of that weight.", "These states are calculated without spin–orbit coupling, which would split Au 5d.", "The remaining notes are on the crystal's structure and ground state.", "In a crystal of molecules, the gap in r²SCAN+rVV10 was typically 35 to 45% narrower than by G₀W₀ in our tests."], "caution": "The crystal's structure or ground state is in some doubt; see the notes after the results.", "values": {"filled_shells": {"Au 5d": {"electrons_per_atom": 9.5, "centre_eV": -2.15, "lower_mark_eV": -5.0, "upper_mark_eV": -1.0}, "C 2p": {"electrons_per_atom": 2.7, "centre_eV": -4.51, "lower_mark_eV": -8.4, "upper_mark_eV": -1.6}, "N 2p": {"electrons_per_atom": 3.6, "centre_eV": -3.66, "lower_mark_eV": -8.5, "upper_mark_eV": -0.8}, "H 1s": {"electrons_per_atom": 0.6, "centre_eV": -5.43, "lower_mark_eV": -9.4, "upper_mark_eV": -2.3}}, "shares_within_0.3_eV_of_the_valence_band_top_percent": {"Au 5d": 41, "N 2p": 13, "C 2p": 10, "H 1s": 1, "the rest": 36}, "shares_within_0.3_eV_of_the_conduction_band_bottom_percent": {"C 2p": 71, "N 2p": 21, "H 1s": 3, "the rest": 5}, "shares_of_the_highest_filled_state_percent": {"Au 5d": 40, "N 2p": 13, "C 2p": 10, "H 1s": 1, "the rest": 36}, "shares_of_the_lowest_empty_state_percent": {"C 2p": 72, "N 2p": 20, "H 1s": 4, "the rest": 4}}, "structure": {"cell": {"a": 6.813, "b": 6.831, "c": 10.79, "alpha": 93.93, "beta": 96.33, "gamma": 70.02}, "sites": [["Au", "2i", 0.2788, 0.0607, 0.4177], ["C", "2i", 0.045, 0.6458, 0.0851], ["C", "2i", 0.1088, 0.2045, 0.5552], ["C", "2i", 0.1438, 0.2995, 0.9888], ["C", "2i", 0.1893, 0.4448, 0.074], ["C", "2i", 0.2367, 0.8042, 0.8253], ["C", "2i", 0.2258, 0.6295, 0.7329], ["C", "2i", 0.3941, 0.9353, 0.2598], ["C", "2i", 0.3911, 0.3856, 0.1514], ["C", "2i", 0.5929, 0.4246, 0.3474], ["N", "2i", -0.0155, 0.2951, 0.6229], ["N", "2i", 0.3968, 0.4532, 0.2686], ["N", "2i", 0.4373, 0.8686, 0.1606], ["N", "2i", 0.439, 0.7349, 0.8993], ["H", "2i", 0.0826, 0.7587, 0.1498], ["H", "2i", 0.1142, 0.8421, 0.8889], ["H", "2i", 0.2579, 0.5407, 0.3038], ["H", "2i", 0.0782, 0.6763, 0.6738], ["H", "2i", 0.2553, 0.1433, 0.9826], ["H", "2i", 0.2208, 0.9453, 0.7766], ["H", "2i", 0.2348, 0.4926, 0.783], ["H", "2i", 0.4498, 0.7745, 0.9927], ["H", "2i", 0.5764, 0.57, 0.4011], ["H", "2i", 0.6167, 0.3011, 0.4132]], "relaxed_in": "r²SCAN+rVV10", "starting_structure": "a measured one from the Crystallography Open Database"}, "ground_state": {"method": "r²SCAN+rVV10", "program": "our DFT code", "energy_above_hull_meV_per_atom": 196, "magnetic_order": "none"}, "notes_on_the_results": {"notes": ["The remaining notes are on the crystal's structure and ground state.", "The crystal's relaxation moved far from the starting structure.", "Its volume ends 9% smaller and its cell's b ends 7% shorter than in the measured structure from which it began. The calculation leaves out thermal and zero-point expansion."]}, "run_times": {"this_property": ["Our DFT code, r²SCAN+rVV10 single point with density of states (48 atoms, 48 k-points, 486-point k-mesh for the density of states): 96 s on 16 vCPUs (AMD EPYC)."]}}